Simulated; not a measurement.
{"formula": "GdBi2O4Cl", "space_group": "P4/mmm", "property": "surface energy and band edges", "of": {"face": "(1 0 2)", "termination": "O, with O at 0.38 Å and Bi at 0.75 Å beneath it as cut"}, "method": {"name": "r²SCAN on a slab, with HSE06 for the band edges that are marked so", "program": "dft", "known_error": "Magnets with a gap are untested, and on ten faces of other crystals ionisation energies were on average 0.8 eV too low in r²SCAN and 0.4 eV off in HSE06, and up to 1.7 and 1.1 too low."}, "notes": ["The slab was started in the crystal's magnetic order, and no other was tried at the face.", "The moments are sizes, for each element's outermost atoms, however deep those lie. Each is within a sphere whose radius is about 0.4 of its atom's shortest bond, so a change in that bond at the face changes the value by that alone.", "The cut breaks 8.6 Bi–Cl (3.40 Å), 4.3 Bi–O (2.23 Å) and 4.3 Gd–O (2.40 Å) bonds per nm², for the two new faces together.", "The slab's atoms weren't shaken in DFT, so any distortion that orders the orbitals at the face may have been missed. In our tests with a U on six faces whose ions have a choice of orbitals, shaking lowered two surface energies, by 12 and 23%.", "The slab is bare and stoichiometric. A learned potential (PET-OMat, with Tb for Gd) chose its cut and starting positions, from which r²SCAN relaxed it, with its middle held. A reconstruction may have been missed.", "The remaining notes are on the crystal's structure and ground state.", "The gap in r²SCAN is typically 20 to 30% too narrow, by our tests.", "With spin–orbit coupling a gap in r²SCAN is usually too narrow, so it needn't be nearer the real one than the gap without.", "r²SCAN can choose the wrong magnetic order, or give one to a crystal that really has none."], "caution": "Some of these results are doubtful; see the notes after them.", "values": {"surface_energy_J_per_m2": 0.59, "ionisation_energy_eV": 6.0, "electron_affinity_eV": 4.21, "ionisation_energy_hse06_eV": 6.44, "electron_affinity_hse06_eV": 4.09, "gap_at_face_eV": 1.79, "tensile_surface_stress_averaged_over_directions_N_per_m": 1.0, "outer_atoms_move_out_from_slab_middle_A": {"O": -0.25}, "moment_within_spheres_of_topmost_atoms_μB": {"Gd": 6.86}, "their_moment_within_spheres_in_the_crystal_μB": {"Gd": 6.89}}, "structure": {"cell": {"a": 3.885, "c": 9.02}, "sites": [["Gd", "1a", 0, 0, 0], ["Bi", "2h", 0.5, 0.5, 0.2787], ["O", "4i", 0, 0.5, 0.157], ["Cl", "1b", 0, 0, 0.5]], "relaxed_in": "r²SCAN", "starting_structure": "a measured one from the Crystallography Open Database", "slab": {"atoms": 96, "thickness_A": 17.7, "surface_cell": {"a": 7.77, "b": 12.52, "gamma": 71.9}}}, "ground_state": {"method": "r²SCAN", "program": "dft", "energy_above_hull_meV_per_atom": 0, "magnetic_order": "antiferromagnetic"}, "notes_on_the_results": {"notes": ["The surface stress isn't converged with thickness: a thinner slab gives 0.7 N/m.", "The values leave out spin–orbit coupling, which takes the crystal's gap from 1.79 to 1.63 eV, and can move both band edges."]}, "run_times": {"this_property": ["The learned potential PET-OMat, first guess at the structure, which DFT may not use (16 atoms): 11 s on 4 vCPUs (AMD EPYC).", "The learned potential PET-OMat, screening and relaxations of candidate slabs, 4 runs: from 64 s (at most 96 atoms, 1 face) to 5.5 min (at most 96 atoms, 12 faces) on 16 vCPUs (AMD EPYC), summing to 10 min.", "r²SCAN relaxation in a fixed cell, 6 runs (spin-polarised, cell with vacuum): from 16 s (32 atoms, 9 k-points, 5 steps) to 3.8 min (144 atoms, 3 k-points, 8 steps) on 16 vCPUs (AMD EPYC), summing to 11 min.", "r²SCAN single point, 8 runs (spin-polarised, cell with vacuum): from 24 s (32 atoms, 16 k-points) to 1.9 min (144 atoms, 4 k-points) on 16 vCPUs (AMD EPYC), summing to 7.4 min.", "r²SCAN single point, 4 runs (spin-polarised): from 19 s (16 atoms, 48 k-points) to 33 s (32 atoms, 9 k-points, cell with vacuum) on 4 vCPUs (AMD EPYC), summing to 1.7 min.", "r²SCAN single point with band energies, 3 runs (spin-polarised, cell with vacuum): from 45 s (48 atoms, 16 k-points, bands at 17 k-points) to 6.0 min (144 atoms, 4 k-points, bands at 13 k-points) on 16 vCPUs (AMD EPYC), summing to 9.6 min.", "r²SCAN single point with band energies (16 atoms, 32 k-points, bands at 1 k-point, spin-polarised): 12 s on 4 vCPUs (AMD EPYC).", "HSE06 single point with band energies (16 atoms, 32 k-points, bands at 1 k-point, spin-polarised): 23 s on 16 vCPUs (AMD EPYC).", "HSE06 single point, 3 runs (spin-polarised, cell with vacuum): from 2.0 min (32 atoms, 9 k-points) to 11 min (96 atoms, 3 k-points) on 16 vCPUs (AMD EPYC), summing to 16 min.", "Together these used 15 vCPU-hours.", "These runs were for 3 cuts of its faces together."]}}